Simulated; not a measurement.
{"formula": "RbNaPoCl6", "space_group": "P312", "property": "electric field gradients and quadrupole couplings", "method": {"name": "r²SCAN+rVV10", "program": "dft", "known_error": "In our tests on 74 crystals, 83 quadrupole couplings of various elements lay typically 10% from the measured ones, and within 25% four times in five, though small ones can be far off."}, "notes": ["The gradients are for atoms at rest. Vzz is the tensor's principal value of largest size. A coupling is the size of eQVzz/h, for the isotope's tabulated quadrupole moment Q (Stone, IAEA, INDC(NDS)-0833, 2021).", "Spin–orbit coupling is left out, which can move the gradients at and beside Po. In our tests it moved some heavy elements' by next to nothing, and Bi's in Bi₂Se₃ by over half.", "We haven't compared a gradient at Po with measurement, so the known error doesn't cover it.", "The remaining notes are on the crystal's structure and ground state.", "Nearly all the compounds of Po from which the hull is built are copies of like elements' compounds, so a missing competing phase is likelier than usual.", "Without spin–orbit coupling, the gap in r²SCAN+rVV10 of a compound of Pb, Bi or Po can be far wider than the real one, as it is in PbTe and Bi₂Te₃.", "With spin–orbit coupling a gap in r²SCAN+rVV10 is usually too narrow, so it needn't be nearer the real one than the gap without."], "structure": {"cell": {"a": 7.021, "c": 6.884}, "sites": [["Rb", "1a", 0, 0, 0], ["Na", "1d", "1/3", "2/3", 0.5], ["Po", "1f", "2/3", "1/3", 0.5], ["Cl", "6l", 0.3792, 0.0165, 0.7203]], "relaxed_in": "r²SCAN+rVV10", "starting_structure": "a guess, made by putting other elements into another crystal's structure, with its cell estimated from like compounds, by learned potentials and a fit to DFT's volumes"}, "values": {"sites": {"Rb": {"Vzz_1e21_V_per_m2": -0.91, "asymmetry": 0.0, "isotope": "87Rb", "quadrupole_coupling_size_MHz": 2.93, "highest_NQR_line_MHz": 1.46}, "Na": {"Vzz_1e21_V_per_m2": 0.165, "asymmetry": 0.0, "isotope": "23Na", "quadrupole_coupling_size_MHz": 0.415, "highest_NQR_line_MHz": 0.208}, "Po": {"Vzz_1e21_V_per_m2": -0.114, "asymmetry": 0.0}, "Cl": {"Vzz_1e21_V_per_m2": 14.9, "asymmetry": 0.11, "Vzz_axis": "towards a neighbouring Po", "isotope": "35Cl", "quadrupole_coupling_size_MHz": 29.4, "highest_NQR_line_MHz": 14.8}}}, "ground_state": {"method": "r²SCAN+rVV10", "program": "dft", "energy_above_hull_meV_per_atom": 28, "magnetic_order": "none"}, "notes_on_the_results": {"notes": ["Among the atoms of Cl, Vzz lies along 6 different directions.", "By Löwdin's projections, Cl's p orbital along the axis of Vzz holds 1.66 electrons, and the two across it 1.94 each on average. These counts move charge from anions to cations, so they compare only between sites with like neighbours, and to about 0.03 electron. In our tests such counts followed large changes of a gradient, but not always those of about 10%."]}, "run_times": {"this_property": ["r²SCAN+rVV10 single point with electric field gradients (9 atoms, 150 k-points): 34 s on 4 vCPUs (Intel Xeon).", "r²SCAN+rVV10 single point (9 atoms, 150 k-points): 40 s on 4 vCPUs (Intel Xeon).", "Together these used 4.9 vCPU-minutes."]}}